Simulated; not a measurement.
{"formula": "WMo2Te4Se2", "space_group": "P3m1", "property": "spontaneous polarisation and its reversal", "method": {"name": "r²SCAN+rVV10, with a search for a non-polar structure from which the Berry phase could be followed, at 0 K", "program": "The DFT code, with our own scripts for that search", "known_error": "In our tests on eight crystals a second program repeated the reference's energy within about 4 meV per atom, but those references all had sound paths to their crystals, and lay less than 200 meV per atom above them."}, "notes": ["The reference was relaxed with its symmetry held, and is given with its own axes, origin and order of sites.", "References were sought only in the crystal's primitive cell. An antipolar order that needs a larger cell wasn't tried, and could lie far lower, even below the crystal.", "The values leave out spin–orbit coupling.", "The remaining notes are on the crystal's structure and ground state.", "Without spin–orbit coupling, a narrow gap in r²SCAN+rVV10 of a compound of Sb, Te, Hg or Tl can be too wide as well as too narrow."], "caution": "Some of these results are doubtful; see the notes after them.", "structure": {"cell": {"a": 3.451, "c": 21.477}, "sites": [["W", "1a", 0, 0, 0], ["Mo", "1a", 0, 0, 0.348], ["Mo", "1b", "1/3", "2/3", 0.6826], ["Te", "1a", 0, 0, 0.5974], ["Te", "1a", 0, 0, 0.7677], ["Te", "1b", "1/3", "2/3", 0.2629], ["Te", "1b", "1/3", "2/3", 0.4332], ["Se", "1b", "1/3", "2/3", 0.0752], ["Se", "1b", "1/3", "2/3", 0.9248]], "relaxed_in": "r²SCAN+rVV10", "starting_structure": "a calculated one from the Alexandria database"}, "values": {"spontaneous_polarisation_μC_per_cm2": null, "switching_barrier_upper_bound_meV_per_atom": null, "polar_well_depth_upper_bound_meV_per_atom": null, "ideal_switching_field_upper_bound_MV_per_cm": null, "reference_energy_above_the_crystal_meV_per_atom": 70.1, "reference_structure": {"space_group": "R-3m", "cell": {"a": 3.483, "c": 61.669}, "sites": [["W", "3a", 0, 0, 0], ["Mo", "6c", 0, 0, 0.2246], ["Te", "6c", 0, 0, 0.0793], ["Te", "6c", 0, 0, 0.1382], ["Se", "6c", 0, 0, 0.3076]]}}, "ground_state": {"method": "r²SCAN+rVV10", "program": "dft", "energy_above_hull_meV_per_atom": 42, "magnetic_order": "none"}, "notes_on_the_results": {"notes": ["No polarisation or barrier is given. The reference is a non-polar structure halfway to the reversed crystal, but it has no gap, or one under 0.15 eV, in r²SCAN+rVV10 (whose gaps are usually too narrow). Each atom is taken straight to a nearby place of its kind in the reversed copy, so routes on which a group turns far, and most on which layers slide, aren't tried.", "With no path to it, a reference this high says little of how firmly the crystal is polar, and no depth is given for the polar well."]}, "run_times": {"this_property": ["r²SCAN+rVV10 relaxation, 3 runs (9 atoms): from 26 s (198 k-points, 6 steps) to 36 s (448 k-points, 4 steps) on 16 vCPUs (AMD EPYC), summing to 90 s."]}}